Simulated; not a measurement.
{"formula": "NiO", "space_group": "Fm-3m", "property": "the elastic constants, and the bulk, shear and Young's moduli", "method": {"name": "small strains, starting from the crystal as relaxed in PBE", "program": "our DFT code", "run_in": "PBE", "as_run": ["Our DFT code strained the relaxed crystal, in PBE."], "in_general": "The cell is strained slightly along each independent direction, its atoms are relaxed, and the elastic constants are read from the stresses, in the ground state's own method and magnetic order. The moduli are Hill's means for a dense polycrystal at 0 K. They say how a perfect crystal gives at first, and nothing of when it yields or breaks. Our DFT code, VASP or ABINIT gives the forces and stresses, and our own scripts fit the constants to them. Outside our DFT code they also relax the atoms, and they correct VASP's stress for its cutoff."}, "notes": ["Our DFT code strained the relaxed crystal, in PBE."], "structure": {"cell": {"a": 4.192}, "sites": [["Ni", "4a", 0, 0, 0], ["O", "4b", 0.5, 0.5, 0.5]], "relaxed_in": "PBE", "starting_structure": "a measured one from the Crystallography Open Database"}, "values": {"bulk_modulus_in_GPa": 194, "shear_modulus_in_GPa": 74, "Young's_modulus_in_GPa": 198}, "notes_on_the_results": {"notes": ["Elastic constants in GPa (atoms relaxed under strains of about 1%, averaged over magnetic domains): C₁₁ = 337, C₁₂ = 122, C₄₄ = 57.9.", "A polycrystal, by Hill's mean: bulk modulus 194 GPa, shear modulus 74.5 GPa, Young's modulus 198 GPa, Poisson's ratio 0.33."]}, "run_times": {"this_calculation": ["Our DFT code, PBE relaxation in a fixed cell for the elastic constants, 4 runs (4 atoms, 1,372 k-points, spin-polarised, 1 step): 4 to 11 s each on 16 vCPUs (Intel Xeon), summing to 30 s.", "Our DFT code, PBE relaxation in a fixed cell for the elastic constants (4 atoms, 1,372 k-points, spin-polarised, 1 step): 14 s on 4 vCPUs (Intel Xeon).", "Together these used 8.9 vCPU-minutes."]}}